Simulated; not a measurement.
{"formula": "BiCu3O2(SeO3)2Cl", "space_group": "Pmmn", "property": "the electronic and static permittivities, Born charges and optical vibrations at Γ", "method": {"name": "the dielectric response, starting from the crystal as relaxed in r²SCAN0", "program": "our DFT code", "run_in": "r²SCAN+rVV10, with HSE06's ε∞", "as_run": ["A magnet's response isn't set up here in r²SCAN0, so the crystal was relaxed again in r²SCAN+rVV10. Its cell is then 1.1% smaller, and its gap on the k-mesh is 1.08 eV."], "in_general": "Perturbation theory gives the electronic permittivity and, except in most magnets, the Born charges. Where it can't take the ground state's functional, another stands in. Harmonic vibrations give the ions' part. Against measurements, r²SCAN's electronic permittivity was typically 5% off (HSE06's 2%), at worst 31% high or 66% low, and the top frequency 3%. Across 120 crystals, r²SCAN's static permittivity was typically 4% off below 20, and 21% above. Our DFT code gives the electrons' response and force constants. A repeat uses VASP. Our own scripts take slopes where runs give only forces or Berry phases, impose symmetry and sum rules, find the modes, and apply Gonze and Lee's formulas.", "caveats": ["Our DFT code calculated the vibrations at Γ and the Born charges in r²SCAN+rVV10, from the forces and the Berry phases with atoms moved, for the relaxed crystal, in its magnetic order. Perturbation theory here doesn't take that functional with spin, so the electronic permittivity is HSE06's, on the same structure. In our tests HSE06's electronic permittivity was 5% below the measured one in MnO, and 7 to 25% below PBEsol+U's in four oxides."]}, "notes": ["Our DFT code calculated the vibrations at Γ and the Born charges in r²SCAN+rVV10, from the forces and the Berry phases with atoms moved, for the relaxed crystal, in its magnetic order. Perturbation theory here doesn't take that functional with spin, so the electronic permittivity is HSE06's, on the same structure. In our tests HSE06's electronic permittivity was 5% below the measured one in MnO, and 7 to 25% below PBEsol+U's in four oxides."], "caution": "Some of these results are doubtful; see the notes after them.", "values": {"electronic_permittivity": "3.97 (in HSE06, on the structure from r²SCAN+rVV10)", "static_permittivity": null, "refractive_index": "1.993 (in HSE06, on the structure from r²SCAN+rVV10)", "birefringence": "0.09 (in HSE06, on the structure from r²SCAN+rVV10)", "lowest_optical_vibration_at_Γ_in_cm⁻¹": "15 (in r²SCAN+rVV10)", "highest_vibration_at_Γ_without_the_longitudinal_shift_in_cm⁻¹": "835 (in r²SCAN+rVV10)", "highest_vibration_at_Γ_with_the_longitudinal_shift_in_cm⁻¹": 835}, "structure": {"origin_choice": 2, "cell": {"a": 6.31, "b": 9.607, "c": 7.266}, "sites": [["Bi", "2a", 0.25, 0.25, 0.2381], ["Cu", "2a", 0.25, 0.25, 0.7935], ["Cu", "4c", 0, 0, 0], ["Se", "4e", 0.25, 0.5564, 0.6131], ["Cl", "2b", 0.25, 0.75, 0.1406], ["O", "4e", 0.25, 0.114, 0.9912], ["O", "4e", 0.25, 0.1161, 0.5926], ["O", "8g", 0.0422, 0.5829, 0.756]], "relaxed_in": "r²SCAN0", "starting_structure": "a measured one from the Crystallography Open Database"}, "notes_on_the_results": {"notes": ["A magnet's response isn't set up here in r²SCAN0, so the crystal was relaxed again in r²SCAN+rVV10. Its cell is then 1.1% smaller, and its gap on the k-mesh is 1.08 eV.", "Electronic permittivity ε∞, with the ions held: 4.09 along a, 4.08 along b and 3.74 along c, with a mean of 3.97. Well below the gap and above the vibrations, the mean gives a refractive index of 1.993, and the birefringence is 0.090. Light that passes straight through the layers has indices of 2.021 and 2.023, which differ by 0.003.", "Born charges in e, as means over directions, with their range over an element's sites: Bi +4.95, Cu +1.76 to +1.77, Se +2.77, Cl −1.49, O −1.84 to −1.71.", "The static permittivity is too unsure to count as a result. A polar vibration, at 15 cm⁻¹, is too near zero to tell whether the crystal would distort, since for such a vibration a real frequency under 21 cm⁻¹ can't be told from an imaginary one. As calculated, the static permittivity would be 137 along a, 43.3 along b and 8.63 along c, with a mean of 63.0. The polar vibrations' mean frequency, weighted by what each adds and taken over inverse squares, is only roughly 17 cm⁻¹.", "Optical vibrations at Γ, without the longitudinal shift, run from 15 to 835 cm⁻¹, and number 87. The lowest one's kinetic energy is 74% Cl and 25% Cu, and the highest one's 89% O and 11% Se. With the field that a long polar wave brings, the highest frequency in any direction is 835 cm⁻¹.", "For comparison, the crystal was relaxed again and calculated wholly in PBEsol, with a U of 7 eV on Cu, without dispersion forces. Its volume there is 1.6% larger. That gives a mean electronic permittivity of 4.87 and no firm static one, with the lowest vibration at 69i cm⁻¹."], "on_the_method": {"caveats": ["The static permittivity is too unsure to count as a result. A polar vibration, at 15 cm⁻¹, is too near zero to tell whether the crystal would distort, since for such a vibration a real frequency under 21 cm⁻¹ can't be told from an imaginary one."]}}, "run_times": {"this_calculation": ["Our DFT code, r²SCAN+rVV10 single point (30 atoms, 24 k-points, spin-polarised): 11 s on 16 vCPUs (AMD EPYC).", "Our DFT code, r²SCAN+rVV10 relaxation, 2 runs (30 atoms, spin-polarised): 25 s (24 k-points, 8 steps) and 32 s (90 k-points, 2 steps) on 16 vCPUs (AMD EPYC).", "Our DFT code, r²SCAN+rVV10 single point with band energies, 2 runs (30 atoms, 90 k-points, spin-polarised): 43 s (bands at 8 k-points) and 91 s (bands at 58 k-points) on 16 vCPUs.", "Our DFT code, r²SCAN+rVV10 finite-difference Γ-point phonons with their ground state, 2 runs (30 atoms, spin-polarised): 90 min (72 k-points) and 1.7 h (224 k-points) on 16 vCPUs.", "Our DFT code, r²SCAN+rVV10 single point with Berry-phase polarisation, 31 runs (30 atoms, 144 k-points, spin-polarised): 3.4 to 21 min each on 16 vCPUs, summing to 3.8 h.", "Our DFT code, HSE06 single point (30 atoms, 24 k-points, spin-polarised): 1.9 min on 16 vCPUs (Intel Xeon).", "Our DFT code, HSE06 DFPT permittivity and Born charges with their ground state (30 atoms, 24 k-points, spin-polarised): 41 min on 32 vCPUs (AMD EPYC).", "Our DFT code, PBEsol+U single point, 2 runs (30 atoms, 24 k-points, spin-polarised): 28 to 34 s each on 4 vCPUs (AMD EPYC).", "Our DFT code, PBEsol+U search for the lowest filling of the orbitals (30 atoms, 8 k-points, spin-polarised, light settings): 1.9 min on 4 vCPUs (AMD EPYC).", "Our DFT code, PBEsol+U relaxation, 2 runs (30 atoms, spin-polarised): 16 s (90 k-points, 2 steps) and 31 s (24 k-points, 8 steps) on 16 vCPUs.", "Our DFT code, PBEsol+U single point with band energies, 3 runs (30 atoms, 90 k-points, spin-polarised): from 15 s (bands at 8 k-points) to 40 s (bands at 7 k-points) on 16 vCPUs, summing to 82 s.", "Our DFT code, PBEsol+U DFPT Γ-point phonons, permittivity and Born charges with their ground state (30 atoms, 36 k-points, 144-point k-mesh for the field's response in a reduced basis, spin-polarised): 81 min on 16 vCPUs (Intel Xeon).", "Together these used 159 vCPU-hours."]}}